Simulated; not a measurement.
{"formula": "Bi2OS2", "space_group": "Cmc2_1", "property": "spin–orbit splittings at the band edges", "method": {"name": "r²SCAN with spin–orbit coupling", "program": "dft", "known_error": "In our tests on 11 semiconductors with no atom heavier than tellurium, r²SCAN's split-off energies were typically 5% under the measured ones (in Carrier and Wei, arXiv:cond-mat/0403409), while its gaps are usually too narrow, and its spin splittings have had only one test against measurement (Sakano et al., arXiv:1205.3005)."}, "notes": ["The bands, and so the gap, were made self-consistent with spin–orbit coupling, with no atom moved.", "Coordinates of k are in the reciprocal axes of the conventional cell.", "The remaining notes are on the crystal's structure and ground state.", "Without spin–orbit coupling, the gap in r²SCAN of a compound of Pb, Bi or Po can be far wider than the real one, as it is in PbTe and Bi₂Te₃.", "With spin–orbit coupling a gap in r²SCAN is usually too narrow, so it needn't be nearer the real one than the gap without."], "caution": "The crystal's structure or ground state is in some doubt; see the notes after the results.", "values": {"r²SCAN_gap_without_the_coupling_eV": 1.72, "r²SCAN_gap_with_the_coupling_eV": 1.0, "valence_top_at": "near k = (0.39, 1, 0)", "conduction_bottom_at": "near k = (0, 0.62, 0)", "valence_spin_splitting_meV": 6, "conduction_spin_splitting_meV": 650, "conduction_spin_splitting_coefficient_α_eV_Å": 2.8}, "measured": ["Measured on Bi2OS2 (tetragonal layered, CeOBiS2 type, P4/nmm): band gap 0.99 eV (powder, diffuse reflectance).", "Measured on Bi2S2O (P4/nmm): optical gap 0.99 eV (from a Tauc plot that assumes a direct transition, at an unstated temperature, by diffuse reflectance, on a powder)."], "structure": {"cell": {"a": 3.924, "b": 15.401, "c": 7.515}, "sites": [["Bi", "4a", 0, 0.0577, 0], ["Bi", "4a", 0, 0.3298, 0.1389], ["O", "4a", 0, 0.1005, 0.7203], ["S", "4a", 0, 0.2989, 0.5002], ["S", "4a", 0, 0.4545, 0.8685]], "relaxed_in": "r²SCAN", "starting_structure": "a calculated one from the Alexandria database"}, "ground_state": {"method": "r²SCAN", "program": "dft", "energy_above_hull_meV_per_atom": 33, "magnetic_order": "none"}, "notes_on_the_results": {"notes": ["Without the coupling, neither edge is a threefold level that lies clear of the other bands, so no split-off energy is given.", "Spins at the valence edge: the band's two branches lie 5.8 meV apart. The edge is a valley away from the k-points at which time reversal makes them meet, so it has no linear coefficient. Of such points the band comes nearest to the edge at Γ, 254 meV lower, near which its branches part by 2αk, with α of 0.12 eV Å along [0 1 0], 0.08 along [1 0 0], and next to nothing at right angles to both.", "Spins at the conduction edge: the next level's spin isn't opposed to the edge's. The edge and the nearest level with an opposed spin lie 654 meV apart. The edge lies 0.153 Å⁻¹ from the zone-boundary point k = (0, 1, 0), where time reversal makes them meet, and 251 meV lower than the band there. Near that point they part by 2αk, with a linear coefficient α of 2.78 eV Å along [0 1 0], 0.58 along [1 0 0], and next to nothing at right angles to both. The spins keep mostly to one axis, along [1 0 0]. Their component along it makes up 98% of their squared length, with each direction of k weighted by its splitting squared. By the same measure, Rashba's pattern makes up 37%.", "The remaining notes are on the crystal's structure and ground state.", "The crystal lies 33 meV per atom above another structure of this formula, one from the Materials Project in space group P4/nmm."]}, "run_times": {"this_property": ["r²SCAN+SOC single point with band energies (10 atoms, 48 k-points, with a search for the band edges over many further k-points): 29 s on 16 vCPUs (AMD EPYC)."]}}